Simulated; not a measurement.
{"material": "A free film of tetragonal (P4₂/nmc) ZrO2 with (101) faces, 6 layers of cations thick, at its crystal's own lattice, with 2 × (H2O taken up) on each face of the cell, doped with 1 × (2 Y for Zr and 1 O vacancy) in the cell", "series": ["A free film of tetragonal (P4₂/nmc) ZrO2 with (101) faces, 6 layers of cations thick, at its crystal's own lattice, with both faces ended alike, doped with 1 × (2 Y for Zr and 1 O vacancy) in the cell. What changes is the ending.", "A free film of a compound in the phase tetragonal (P4₂/nmc) with (101) faces, 6 layers of cations thick, at its crystal's own lattice, with 2 × (H2O taken up) on each face of the cell, doped with 1 × (2 Y for the host's cation and 1 O vacancy) in the cell. What changes is the compound.", "A free film of ZrO2, 6 layers of cations thick, with 4 in each, at its crystal's own lattice, with 2 × (H2O taken up) on each face of the cell, doped with 1 × (2 Y for Zr and 1 O vacancy) in the cell. What changes is the phase and its face.", "A free film of tetragonal (P4₂/nmc) ZrO2 with (101) faces, 6 layers of cations thick, at its crystal's own lattice, with 2 × (H2O taken up) on each face of the cell, doped with 1 × (a dopant's neutral group) in the cell. What changes is the dopant."], "method": "Plane-wave PAW DFT in VASP 6.6.1, with static nuclei and a 600 eV cutoff, on a neutral periodic film of Zr22Y2O51H8 with 14 Å of vacuum and a dipole correction. It was cut from the crystal's r²SCAN+rVV10 structure (indexed on a cell of 3.595, 3.595 and 5.204 Å at 90.0°, 90.0° and 90.0°), with a face of 7.189 × 7.275 Å at 60.4°. Energies are on a 1×2 k-mesh that is shifted off Γ. Levels are on a 2×2 one with Γ, which can miss a band's edge, and so are HSE06's energies, as differences from r²SCAN+rVV10's. One-shot HSE06 is HSE06's energy and levels on r²SCAN+rVV10's orbitals, without self-consistency. There is no vibrational energy, substrate or electrode. The cell has 24 cation sites, 4 in each layer, so the dopants aren't dilute. At each depth the learned potential PET-MAD, with an electrostatic term of ours, searched their sites and surroundings, from the undoped film's r²SCAN+rVV10 structure. The dopants stay in the named layers of cations, or for an anion beside them, and anything that only balances their charge may lie about a layer further. The middle is only 2 layers under a face's, so it isn't the bulk. It is both central layers, which dopants may share, so the sign of the vacuum's step there can depend on which the search took. The faces' water and hydroxyls start as in the undoped film. Their protons may move, and their O may be replaced or taken, but they weren't otherwise searched again. A vacancy is the undoped film's site that ends empty, so one at an adsorbed water's or hydroxyl's place means that this has filled the vacancy in the lattice. r²SCAN+rVV10 relaxed the lowest few, with every atom free and steps from PET-MAD, and the other functionals' values are single points on the lowest that keeps the phase, or failing that the lowest. For the solution energy the undoped film takes up 2 cations of bixbyite Y2O3 and gives off 2 cations of monoclinic ZrO2. By our own mark, a doped film keeps its phase if the bonds of the half of its cations that lie furthest from the dopants are, as vectors, within 0.16 Å of the undoped film's on average.", "known_errors": ["r²SCAN+rVV10's segregation energies, against 4 estimated from annealed surfaces (Y in ZrO2 and Al2O3, Ca in MgO and Mg in Al2O3): 143% off on average (our mark is 50%), and 3 are too large in size; 4 of 4 have the right sign. This missed our marks. Their trends across dopants, and the solution energies, are unchecked.", "The crystals' ionisation energies in HSE06, one-shot or self-consistent, against 9 from photoemission on oxides and GaN: 7% off on average (our mark is 10%), and 3 are too large in size; the changes between them are 71% off (mark 50%), and 24 of 27 go the right way. This missed our marks.", "A search with twice the effort, from another seed, found a lower form, by over 0.05 eV a cell, in 3 of 35 of the dopants' depths that keep their phase. The largest gain was 1.05 eV a cell, or 70% of their mean solution energy.", "With hydrogen on the faces, the levels depend on which of several nearly tied arrangements is lowest. In 33 of our first 94 watered films with several forms, those within 0.1 eV of each other differed by over 0.5 eV in the vacuum's step, and by up to 1.9 eV, or 30% of an ionisation energy.", "In PBEsol, Quantum ESPRESSO's energies for each area differ from VASP's by 1.1% on average, in 82 of our bare films.", "On average over the 319 of our bare ZrO2 films that had both, one-shot HSE06 differs from self-consistent HSE06 by 0.2% in the energy for each area, +0.05 eV (+0.6%) in the ionisation energy and +0.12 eV (+2.4%) in the gap.", "A dopant's own empty level may be further off. One-shot gaps are wider than self-consistent ones by 10% in TiO2, 32% in CeO2, and within 5% of them in our other compounds that had both.", "A doped film often has several nearly tied forms, and which is lowest can change the vacuum's step by 1 eV, or as much as its whole size."], "doubts": ["Some of these results are doubtful; see the notes after them."], "thickness_at_the_crystal's_density_nm": 1.77, "segregation_energy_eV_per_Y": {"about": "The film's energy with the dopants there, over that with them in its middle.", "in the top layer": {"r²SCAN+rVV10": -0.66, "r²SCAN": -0.615, "PBEsol": -0.555, "LDA": -0.601, "one-shot HSE06": -0.575, "methods_agree_on_the_sign": "yes"}, "in the second layer": {"r²SCAN+rVV10": -0.269, "r²SCAN": -0.252, "PBEsol": -0.287, "LDA": -0.307, "one-shot HSE06": -0.263, "methods_agree_on_the_sign": "yes"}}, "about_the_edges": "Against the vacuum beside each face. The film's own edges are its last filled and first empty levels, wherever in the film they lie.", "the_undoped_film's_own_edges_eV": {"r²SCAN+rVV10": {"top": {"ionisation_energy": 6.88, "electron_affinity": 2.27}, "bottom": {"ionisation_energy": 6.88, "electron_affinity": 2.27}, "gap": 4.61}, "one-shot HSE06": {"top": {"ionisation_energy": 7.69, "electron_affinity": 1.78}, "bottom": {"ionisation_energy": 7.69, "electron_affinity": 1.78}, "gap": 5.9}}, "about_the_sites": "Coordinations are Hoppe's effective ones, with their weighted bond lengths, and charges are Bader's. A vacancy's place is the undoped film's O site that is left over when the others are paired with the doped film's anions. Those often move so that two or more sites share the vacancy, and another of them, a few Å away, could then as well have been given.", "with_the_dopants": {"in the top layer": {"search": "PET-MAD relaxed 1345 starts, of which 2 left the phase, and r²SCAN+rVV10 relaxed 3. Of PET-MAD's starts, 8 came from the forms that like dopants or hosts take. The others ended +0.06 and +0.07 eV from this one.", "r²SCAN+rVV10_change_in_the_bonds_far_from_them_A": 0.01, "that_change_in_each_layer_from_the_top_A": [0.38, 0.14, 0.06, 0.02, 0.01, 0.0], "solution_energy_eV_per_Y": {"r²SCAN+rVV10": -0.667, "r²SCAN": -0.609, "PBEsol": -0.65, "LDA": -0.795, "one-shot HSE06": -0.631, "methods_agree_on_the_sign": "yes"}, "change_from_the_undoped_film_in_the_top's_vacuum_over_the_bottom's_eV": {"r²SCAN+rVV10": -1.2, "r²SCAN": -1.2, "PBEsol": -1.12, "LDA": -1.13}, "the_film's_own_edges_eV": {"r²SCAN+rVV10": {"top": {"ionisation_energy": 5.68, "electron_affinity": 1.09}, "bottom": {"ionisation_energy": 6.88, "electron_affinity": 2.29}, "gap": 4.59}, "one-shot HSE06": {"top": {"ionisation_energy": 6.49, "electron_affinity": 0.81}, "bottom": {"ionisation_energy": 7.69, "electron_affinity": 2.01}, "gap": 5.68}}, "r²SCAN+rVV10_sites": [{"what": "Y", "depth_under_the_top_layer_A": 0.04, "coordination": 6.8, "bond_A": 2.309, "bader_charge_e": 2.26}, {"what": "Y", "depth_under_the_top_layer_A": 0.0, "distances_to_those_before_A": [3.58], "coordination": 6.8, "bond_A": 2.303, "bader_charge_e": 2.26}, {"what": "O vacancy", "depth_under_the_top_layer_A": -2.19, "distances_to_those_before_A": [2.22, 4.21]}]}, "in the second layer": {"search": "PET-MAD relaxed 1909 starts, of which 20 left the phase, and r²SCAN+rVV10 relaxed 3. Of PET-MAD's starts, 10 came from the forms that like dopants or hosts take. The others ended +0.20 and +0.24 eV from this one.", "r²SCAN+rVV10_change_in_the_bonds_far_from_them_A": 0.02, "that_change_in_each_layer_from_the_top_A": [0.68, 0.41, 0.1, 0.04, 0.02, 0.01], "solution_energy_eV_per_Y": {"r²SCAN+rVV10": -0.275, "r²SCAN": -0.245, "PBEsol": -0.382, "LDA": -0.501, "one-shot HSE06": -0.319, "methods_agree_on_the_sign": "yes"}, "change_from_the_undoped_film_in_the_top's_vacuum_over_the_bottom's_eV": {"r²SCAN+rVV10": -0.76, "r²SCAN": -0.76, "PBEsol": -0.65, "LDA": -0.63}, "the_film's_own_edges_eV": {"r²SCAN+rVV10": {"top": {"ionisation_energy": 6.12, "electron_affinity": 1.85}, "bottom": {"ionisation_energy": 6.88, "electron_affinity": 2.61}, "gap": 4.27}, "one-shot HSE06": {"top": {"ionisation_energy": 6.93, "electron_affinity": 1.39}, "bottom": {"ionisation_energy": 7.69, "electron_affinity": 2.16}, "gap": 5.53}}, "r²SCAN+rVV10_sites": [{"what": "Y", "depth_under_the_top_layer_A": 2.91, "coordination": 7.5, "bond_A": 2.337, "bader_charge_e": 2.26}, {"what": "Y", "depth_under_the_top_layer_A": 2.93, "distances_to_those_before_A": [3.57], "coordination": 7.7, "bond_A": 2.341, "bader_charge_e": 2.26}, {"what": "O vacancy", "depth_under_the_top_layer_A": 0.89, "distances_to_those_before_A": [4.11, 4.05]}]}, "in the middle": {"search": "PET-MAD relaxed 809 starts, of which 180 left the phase, and r²SCAN+rVV10 relaxed 3. Of PET-MAD's starts, 13 came from the forms that like dopants or hosts take. The others ended +0.00 and +0.12 eV from this one.", "r²SCAN+rVV10_change_in_the_bonds_far_from_them_A": 0.06, "that_change_in_each_layer_from_the_top_A": [0.14, 0.45, 0.36, 0.1, 0.05, 0.01], "solution_energy_eV_per_Y": {"r²SCAN+rVV10": -0.006, "r²SCAN": 0.006, "PBEsol": -0.095, "LDA": -0.194, "one-shot HSE06": -0.056, "methods_agree_on_the_sign": "too close to tell"}, "change_from_the_undoped_film_in_the_top's_vacuum_over_the_bottom's_eV": {"r²SCAN+rVV10": -0.38, "r²SCAN": -0.38, "PBEsol": -0.33, "LDA": -0.33}, "the_film's_own_edges_eV": {"r²SCAN+rVV10": {"top": {"ionisation_energy": 6.5, "electron_affinity": 2.26}, "bottom": {"ionisation_energy": 6.88, "electron_affinity": 2.64}, "gap": 4.24}, "one-shot HSE06": {"top": {"ionisation_energy": 7.3, "electron_affinity": 1.79}, "bottom": {"ionisation_energy": 7.69, "electron_affinity": 2.18}, "gap": 5.51}}, "r²SCAN+rVV10_sites": [{"what": "Y", "depth_under_the_top_layer_A": 5.95, "coordination": 7.5, "bond_A": 2.334, "bader_charge_e": 2.26}, {"what": "Y", "depth_under_the_top_layer_A": 5.95, "distances_to_those_before_A": [3.59], "coordination": 7.5, "bond_A": 2.334, "bader_charge_e": 2.26}, {"what": "O vacancy", "depth_under_the_top_layer_A": 3.91, "distances_to_those_before_A": [4.04, 4.04]}]}}, "r²SCAN+rVV10_structure_with_the_dopants_in_the_top_layer": {"cell_A": [[7.189, 0.0, 0.0], [3.595, 6.325, 0.0], [0.0, 0.0, 34.3]], "fractional_positions": {"H": "0.0577 0.0742 0.7955; 0.6469 0.2555 0.7722; 0.0937 0.3495 0.7720; 0.0635 0.8052 0.7667; 0.9838 0.0317 0.2226; 0.4841 0.0316 0.2226; 0.5595 0.3835 0.2045; 0.0594 0.3833 0.2045", "O": "0.9558 0.0636 0.7791; 0.1266 0.6941 0.7467; 0.5885 0.2909 0.7461; 0.0987 0.3155 0.7449; 0.6389 0.7569 0.7355; 0.2384 0.9641 0.6987; 0.8055 0.9576 0.6955; 0.8059 0.4025 0.6904; 0.2749 0.4331 0.6869; 0.9068 0.6403 0.6511; 0.4479 0.6369 0.6496; 0.4672 0.0639 0.6467; 0.9591 0.0885 0.6386; 0.5923 0.2963 0.6089; 0.1070 0.3062 0.6079; 0.1270 0.7340 0.6015; 0.6335 0.7414 0.5983; 0.2613 0.9642 0.5657; 0.7740 0.9665 0.5646; 0.8021 0.3928 0.5589; 0.2995 0.4047 0.5549; 0.9341 0.6260 0.5225; 0.4388 0.6287 0.5221; 0.4686 0.0597 0.5141; 0.9727 0.0600 0.5133; 0.1064 0.2908 0.4792; 0.6042 0.2900 0.4792; 0.1400 0.7191 0.4709; 0.6392 0.7227 0.4695; 0.2737 0.9512 0.4362; 0.7747 0.9522 0.4360; 0.8103 0.3798 0.4273; 0.3107 0.3800 0.4271; 0.4431 0.6144 0.3927; 0.9433 0.6140 0.3927; 0.4801 0.0395 0.3836; 0.9802 0.0401 0.3832; 0.6144 0.2709 0.3505; 0.1147 0.2710 0.3504; 0.6517 0.6970 0.3406; 0.1518 0.6970 0.3405; 0.7823 0.9354 0.3052; 0.2826 0.9353 0.3052; 0.8234 0.3532 0.2946; 0.3234 0.3533 0.2946; 0.4550 0.5901 0.2622; 0.9550 0.5901 0.2622; 0.0006 0.9990 0.2501; 0.5008 0.9990 0.2501; 0.1278 0.2441 0.2156; 0.6280 0.2442 0.2156", "Zr": "0.9397 0.1211 0.7183; 0.9301 0.6200 0.7103; 0.2817 0.4396 0.6273; 0.2816 0.9364 0.6255; 0.7812 0.4367 0.6253; 0.7827 0.9413 0.6248; 0.1190 0.7610 0.5398; 0.1189 0.2638 0.5398; 0.6187 0.7631 0.5393; 0.6174 0.2641 0.5392; 0.9585 0.0834 0.4537; 0.4582 0.0831 0.4536; 0.4563 0.5873 0.4527; 0.9571 0.5862 0.4527; 0.8005 0.3989 0.3677; 0.3003 0.3993 0.3676; 0.7948 0.9105 0.3654; 0.2949 0.9104 0.3653; 0.6453 0.7095 0.2823; 0.1454 0.7094 0.2823; 0.1360 0.2280 0.2740; 0.6361 0.2278 0.2740", "Y": "0.4421 0.6128 0.7137; 0.4520 0.0997 0.7127"}}, "notes_on_the_results": {"doubts": ["With the host's own atoms put back, the film with the dopants in the second layer relaxes in PET-MAD to 0.67 eV over the undoped film, so its values probably include a lasting rearrangement of the host or its protons."]}, "run_times": ["a crystal's r²SCAN+rVV10 relaxation in VASP, with steps from PET-MAD, 2 runs (12 atoms): 274 to 305 s each on 16 vCPUs (AMD EPYC).", "a search of the faces with the learned potential PET-MAD, 4 runs (72 to 84 atoms): 197 to 737 s each on 16 vCPUs (AMD EPYC, Intel Xeon).", "a film's r²SCAN+rVV10 relaxation in VASP, with steps from PET-MAD, 16 runs (72 to 84 atoms): 675 to 2,930 s each on 16 vCPUs (AMD EPYC, Intel Xeon).", "a search of the dopants' sites with the learned potential PET-MAD, 16 runs (83 atoms): 446 to 1,106 s each on 32 vCPUs (AMD EPYC, Intel Xeon).", "a search of the dopants' sites with the learned potential PET-MAD, 10 runs (83 atoms): 38 to 243 s each on 8 vCPUs (AMD EPYC, Intel Xeon).", "a film's single points in VASP, in r²SCAN+rVV10, r²SCAN, PBEsol and the LDA, with Bader's charges by critic2, 4 runs (83 to 84 atoms): 1,809 to 2,282 s each on 16 vCPUs (AMD EPYC, Intel Xeon).", "a film's one-shot HSE06 single point in VASP, after one in r²SCAN+rVV10, 4 runs (83 to 84 atoms): 1,537 to 1,817 s each on 32 vCPUs (AMD EPYC, Intel Xeon).", "a crystal's single points in VASP, in r²SCAN+rVV10, r²SCAN, PBEsol and the LDA, with Bader's charges by critic2 (12 atoms): 263 s on 8 vCPUs (AMD EPYC).", "a crystal's one-shot HSE06 single point in VASP, after one in r²SCAN+rVV10, 2 runs (12 atoms): 197 to 312 s each on 8 vCPUs (AMD EPYC).", "a crystal's r²SCAN+rVV10 relaxation in VASP, with steps from PET-MAD (40 atoms): 1,171 s on 32 vCPUs (AMD EPYC).", "a crystal's single points in VASP, in r²SCAN+rVV10, r²SCAN, PBEsol and the LDA, with Bader's charges by critic2 (40 atoms): 1,337 s on 32 vCPUs (AMD EPYC).", "a crystal's one-shot HSE06 single point in VASP, after one in r²SCAN+rVV10 (40 atoms): 751 s on 16 vCPUs (AMD EPYC).", "a crystal's single points in VASP, in r²SCAN+rVV10, r²SCAN, PBEsol and the LDA, with Bader's charges by critic2 (12 atoms): 179 s on 16 vCPUs (AMD EPYC)."]}